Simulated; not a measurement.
{"subject": "Diffusion of one Pt adatom on Cu(111) under 1.5% of biaxial compression", "series": ["Adatoms on Cu(111) under 1.5% of biaxial compression, in which the adatom changes", "Pt adatoms on Cu(111), under strain, in which the biaxial strain changes"], "substrate": "The cell has Cu₆₄ and one adatom, in 9.92 × 9.92 Å at 60°, and is 21.7 Å high. It was cut from the fcc crystal (a = 3.561 Å in r²SCAN+rVV10), with close-packed rows along x, and its lowest 32 atoms are held. The clean slab was relaxed in each semilocal method, also from one random shake, which found nothing lower by over 0.02 eV. No other reconstruction was tried, whatever the real face does.", "method": {"r²SCAN+rVV10": "Plane-wave PAW in the DFT code, with a cutoff of 570 eV (the middle of a smooth one), 3 × 3 k-points centred on Γ, Gaussian smearing of 0.15 eV extrapolated to zero, and a dipole correction. Sites and saddles were run without spin, unless a test of each found a lower magnetic state. Each site and saddle is converged to 0.03 eV/Å on DFT's own forces, and each saddle's DFT curvature along its path is negative or nearly zero, unless a doubt says otherwise. Forces had an SCF tolerance of 1e-6 eV an atom, which is looser than the default. Each energy had the default, and the program's search for lower electronic states.", "PBEsol": "Converged in the same way at its own lattice constant (+0.1%), with a cutoff of 420 eV. Its points began at r²SCAN+rVV10's, and it had no search of its own for other sites or paths.", "RPBE": "Converged in the same way at its own lattice constant (+3.2%), with a cutoff of 420 eV. Its points began at r²SCAN+rVV10's, and it had no search of its own for other sites or paths.", "search": "The learned potential PET-MAD-S v1.6.0, corrected to this case's 12 r²SCAN+rVV10 points, proposed the structures. From 6 unlike places it found 3 sites and traced 3 paths between sites, and 6 exchanges with one surface atom, of which DFT followed the lowest if it came within about 0.6 eV of the hops. Every energy here is DFT's, but which sites a saddle joins, and the stability of each point in other directions, rest on that corrected potential. An exchange that DFT didn't follow can still end far below the adatom's lowest site.", "left_out": "The energies have no zero-point or thermal part, and no spin–orbit coupling. The cell is neutral, and the surface has no defects but those named."}, "known_errors": ["No measurement on a strained, capped, alloyed or partly covered metal was compared. Against 87 measured barriers on flat faces, mostly of metals, r²SCAN+rVV10's median error is 26% (0.08 eV), more often too high than too low, which misses our mark of 20%. Between cases that share an adatom or a substrate and differ by over 0.1 eV, it has the right order in 169 of 186 pairs, with a mean error of 47% of the mean difference. The measurements have errors too, and those of different laboratories sometimes differ severalfold. On the 67 that all three have, the median errors are 25% in r²SCAN+rVV10, 26% in PBEsol and 19% in RPBE.", "Against 26 measured adsorption energies of metal atoms, nearly all on metals, r²SCAN+rVV10's median error is 26% (0.53 eV; always guessing the measured median gives 15%), and it binds too strongly in 21. That misses our mark of 10%.", "A harder search from other starts, begun on another potential, was made for 24 random cases of this sort. It changed none of 31 barriers by over 0.03 eV, and 2 more had a value in only one of the searches. Rearranged structures are only met by chance, and it met one over 0.1 eV below the usual search's lowest in 1 of those cases. In one its lowest site was 1.6 eV (20%) higher.", "In 15 random cases on flat metals, two more layers with a finer k-mesh and more vacuum changed barriers by a mean of 0.01 eV (2% of their mean size) and at most 0.03 eV, and adsorption energies by a mean of 0.04 eV (1% or less of their mean size) and at most 0.14 eV. In 1 case the larger cell gave no barrier. In one more the two cells' lowest sites were unlike structures, 2.8 eV apart.", "In 11 random cases on flat metals, a wider cell changed barriers by a mean of 0.01 eV (3% of their mean size) and at most 0.07 eV, and adsorption energies by a mean of 0.04 eV (1% of their mean size) and at most 0.11 eV. In one more the two cells' lowest sites were unlike structures, 1.1 eV apart."], "meanings": "An adsorption energy is from the clean slab and the free atom, and is negative where the atom binds. A barrier for hopping is the highest saddle on the lowest route that was found from the adatom's lowest site to a copy of it, less that site's energy. A structure counts as rearranged, and not as a site, if an atom of the slab has left its place, or if the adatom lies over 2 Å below where it would touch the slab from above (by covalent radii).", "energies_eV": {"barrier for hopping, in the easiest direction": {"r²SCAN+rVV10": 0.042, "PBEsol": 0.042, "RPBE": 0.034}, "adsorption energy": {"r²SCAN+rVV10": -4.718, "PBEsol": -4.9, "RPBE": -3.789}}, "agreement_between_methods": ["The barrier for hopping spans 0.008 eV among these 3 methods, or 20% of their mean size.", "The adsorption energy spans 1.111 eV among these 3 methods, or 25% of their mean size.", "They agree on the sign of each energy that more than one of them gives."], "rates_per_second": {"about": "At 25, 100, 250 and 400 °C, for crossing one copy of that saddle from the site that its barrier counts from, by transition-state theory with no tunnelling or recrossing. Every method takes r²SCAN+rVV10's prefactors, which treat the adatom alone, on a held slab, as a quantum harmonic oscillator. The prefactors haven't been checked against measurements, and an error of 0.1 eV in a barrier changes a rate 49-fold at 25 °C and 5.6-fold at 400 °C.", "hopping, in the easiest direction": {"prefactor": "1.9e12, 1.9e12, 1.9e12, 1.9e12 (from vibrations of 2.0, 2.0 and 4.4 THz at the site, and 2.2 and 4.4 THz across the saddle)", "note": "The barrier is under 3 kT from 25 °C in r²SCAN+rVV10, PBEsol and RPBE. The motion is then no longer by separate hops, and the rate is only a scale.", "r²SCAN+rVV10": "3.6e11, 5.1e11, 7.3e11, 9.0e11", "PBEsol": "3.6e11, 5.1e11, 7.3e11, 9.0e11", "RPBE": "5.0e11, 6.5e11, 8.8e11, 1.0e12", "fastest_over_slowest": "1.4, 1.3, 1.2, 1.1"}}, "routes_in_r²SCAN+rVV10": {"barrier for hopping, in the easiest direction": "Routes of this height span the whole plane. On the corrected potential one of them has 4 moves, of 0.6, 0.9, 0.8 and 0.6 Å, and advances by (2.5, 0.0) Å."}, "sites_and_saddles_in_r²SCAN+rVV10": {"lowest site": {"place": "an fcc hollow (above no atom of the second layer)", "nearest_neighbours_A": "3 Cu at 2.40", "height_over_the_clean_slab's_outermost_atom_A": 1.86, "most_displaced_atom_of_the_slab": "Cu, by 0.07 Å", "adatom's_Bader_charge_e": -0.47, "adatom's_Hirshfeld_moment_muB": 0.0, "change_in_the_work_function_eV": -0.11, "atoms_around_the_adatom_A": "Pt 0.00 0.00 0.00; Cu 0.00 1.49 -1.88; Cu 1.30 -0.75 -1.88; Cu -1.29 -0.75 -1.88; Cu 2.47 1.42 -1.81; Cu -2.47 1.42 -1.81; Cu 0.00 -2.86 -1.81; Cu 1.24 0.71 -3.93; Cu -1.24 0.71 -3.93; Cu 0.00 -1.44 -3.93"}, "saddle of the hop": {"energy_over_the_lowest_site_eV": 0.042, "place": "0.2 Å from an hcp hollow (above an atom of the second layer)", "nearest_neighbours_A": "2 Cu at 2.39, 1 Cu at 2.45", "height_over_the_clean_slab's_outermost_atom_A": 1.88, "most_displaced_atom_of_the_slab": "Cu, by 0.09 Å", "adatom's_Bader_charge_e": -0.47, "adatom's_Hirshfeld_moment_muB": 0.0, "change_in_the_work_function_eV": -0.11, "adatom's_rough_share_of_the_motion_along_the_path": 0.72, "atoms_around_the_adatom_A": "Pt 0.00 0.00 0.00; Cu -1.31 0.55 -1.92; Cu 1.31 0.55 -1.92; Cu 0.00 -1.63 -1.83; Cu 0.00 2.65 -1.80; Cu -2.48 -1.62 -1.84; Cu 2.49 -1.62 -1.84; Cu 0.00 -0.18 -3.95; Cu -2.49 2.70 -1.88; Cu 2.50 2.70 -1.88"}, "other site 1": {"energy_over_the_lowest_site_eV": 0.001, "place": "a bridge", "nearest_neighbours_A": "2 Cu at 2.37, 1 Cu at 2.58, 1 Cu at 2.77", "height_over_the_clean_slab's_outermost_atom_A": 1.84, "most_displaced_atom_of_the_slab": "Cu, by 0.20 Å", "adatom's_Bader_charge_e": -0.48, "adatom's_Hirshfeld_moment_muB": 0.0, "change_in_the_work_function_eV": -0.11, "atoms_around_the_adatom_A": "Pt 0.00 0.00 0.00; Cu -1.36 -0.17 -1.93; Cu 1.36 -0.17 -1.93; Cu 0.00 1.94 -1.70; Cu 0.00 -2.21 -1.66; Cu -2.49 2.01 -1.82; Cu 2.50 2.01 -1.82; Cu -2.50 -2.32 -1.82; Cu 2.51 -2.32 -1.82; Cu 0.00 -0.87 -3.91; Cu -3.76 -0.16 -1.84; Cu 3.76 -0.16 -1.84"}}, "clean_surface": {"work_function_eV": {"r²SCAN+rVV10": 4.97, "PBEsol": 4.97, "RPBE": 4.64}, "top_layer's_d_band_centre_from_the_Fermi_level_eV": {"r²SCAN+rVV10": {"Cu": -2.69}}}, "free_atom": {"moment_muB": {"r²SCAN+rVV10": 2.0, "PBEsol": 2.0, "RPBE": 2.0}, "has_fractional_occupations_in": ["PBEsol"]}, "run_times": ["r²SCAN+rVV10 relaxation of a bulk metal in the DFT code (1 atoms): 8 s on 8 vCPUs (AMD EPYC).", "r²SCAN+rVV10 relaxation of a clean slab (64 atoms): 375 s on 16 vCPUs (AMD EPYC).", "search for sites and paths on the learned potential PET-MAD-S v1.6.0 (65 atoms): 314 s on 8 vCPUs (AMD EPYC).", "r²SCAN+rVV10 single points that steer the search in the DFT code, 3 runs (65 atoms): 83 to 144 s each on 16 vCPUs (AMD EPYC).", "search for sites and paths on the learned potential PET-MAD-S v1.6.0, corrected to the DFT points so far, 3 runs (65 atoms): 139 to 358 s each on 8 vCPUs (AMD EPYC).", "r²SCAN+rVV10 points that settle a minimum, and its search for lower states, in the DFT code, 3 runs (65 atoms): 466 to 1,459 s each on 16 vCPUs (AMD EPYC, Intel Xeon).", "r²SCAN+rVV10 points that settle a saddle, and its search for lower states, in the DFT code, 2 runs (65 atoms): 848 to 1,007 s each on 16 vCPUs (AMD EPYC, Intel Xeon).", "r²SCAN+rVV10 single point of a clean slab, with the search for lower states, in the DFT code (64 atoms): 385 s on 16 vCPUs (AMD EPYC 9R45).", "r²SCAN+rVV10 states of a free atom in the DFT code (1 atoms): 323 s on 8 vCPUs (AMD EPYC).", "r²SCAN+rVV10 single points for the adatom's vibrations in the DFT code, 2 runs (65 atoms): 372 to 734 s each on 16 vCPUs (Intel Xeon 6975P-C, Intel Xeon Platinum 8488C).", "PBEsol relaxation of a bulk metal in the DFT code (1 atoms): 7 s on 8 vCPUs (AMD EPYC).", "PBEsol relaxation of a clean slab, 2 runs (64 atoms): 14 to 215 s each on 16 vCPUs (AMD EPYC).", "PBEsol single point of a clean slab, with the search for lower states, in the DFT code (64 atoms): 183 s on 16 vCPUs (AMD EPYC).", "PBEsol states of a free atom in the DFT code (1 atoms): 16 s on 8 vCPUs (AMD EPYC).", "PBEsol points that settle a minimum, and its search for lower states, in the DFT code, 3 runs (65 atoms): 166 to 170 s each on 16 vCPUs (AMD EPYC).", "PBEsol points that settle a saddle, and its search for lower states, in the DFT code, 2 runs (65 atoms): 179 to 258 s each on 16 vCPUs (AMD EPYC).", "RPBE relaxation of a bulk metal in the DFT code (1 atoms): 6 s on 8 vCPUs (AMD EPYC).", "RPBE relaxation of a clean slab, 2 runs (64 atoms): 24 to 195 s each on 16 vCPUs (AMD EPYC).", "RPBE single point of a clean slab, with the search for lower states, in the DFT code (64 atoms): 233 s on 16 vCPUs (AMD EPYC).", "RPBE states of a free atom in the DFT code (1 atoms): 24 s on 8 vCPUs (AMD EPYC).", "RPBE points that settle a minimum, and its search for lower states, in the DFT code, 3 runs (65 atoms): 206 to 441 s each on 16 vCPUs (AMD EPYC, Intel Xeon).", "RPBE points that settle a saddle, and its search for lower states, in the DFT code, 2 runs (65 atoms): 213 to 232 s each on 16 vCPUs (AMD EPYC)."]}